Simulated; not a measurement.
{"formula": "YCu4Al8", "space_group": "I4/mmm", "property": "orbital make-up of the electronic states", "method": {"name": "r²SCAN, with Löwdin's projections of the states", "program": "our DFT code", "known_error": "In our tests on 61 crystals, our DFT code and VASP agreed within 0.05 eV on a centre and 1 point on a share nine times in ten, but another choice of orbitals often changes a share by 10 to 60% of itself, and typically moves a centre by 0.1 eV, or by 0.3 for an early metal's d and 0.7 for a metal's p."}, "notes": ["Our DFT code projects the states on free atoms' orbitals, made orthogonal by Löwdin's method, and our own script averages over energy, so counts and shares are approximate.", "A shell's centre is the mean energy of the middle 80% of its filled states, over all its element's atoms, and its marks are the means around their 10% and 90% points. Its count includes its share of the bonds, so a formally empty shell has one too.", "Energies are from the Fermi level, and states are counted down to −12 eV, or −17 for Y 4d and Al 3p. A shell may have gaps between its marks, so its centre is a mean and needn't be a level. Weight in a distant band can pull a mark far out, and the centre too.", "Densities of states are of both spins, and are converged to about 5%, except beside narrow peaks and in dips. Those at the Fermi level are averaged over about 0.1 eV, so beside a steep edge they take in its tail.", "The rest of the states lies in shells that aren't named, such as most elements' outer s, or in no orbital, as between the atoms. Most metals' empty p shells aren't projected on, so their neighbours' counts and shares take in part of that weight.", "The d shell of Y is wide enough to take in part of the neighbours' states, so its weight in the filled states and at the Fermi level can be too high."], "structure": {"cell": {"a": 8.735, "c": 5.098}, "sites": [["Y", "2a", 0, 0, 0], ["Cu", "8f", 0.25, 0.25, 0.25], ["Al", "8i", 0.3481, 0, 0], ["Al", "8j", 0.2802, 0.5, 0]], "relaxed_in": "r²SCAN", "starting_structure": "a calculated one from the Materials Project"}, "values": {"filled_shells": {"Y 4d": {"electrons_per_atom": 2.6, "centre_eV": -2.81, "lower_mark_eV": -6.8, "upper_mark_eV": -0.5}, "Cu 3d": {"electrons_per_atom": 9.7, "centre_eV": -4.43, "lower_mark_eV": -5.5, "upper_mark_eV": -3.3}, "Al 3p": {"electrons_per_atom": 2.4, "centre_eV": -4.45, "lower_mark_eV": -8.7, "upper_mark_eV": -1.2}}, "states_at_the_fermi_level_per_eV_per_atom": 0.25, "mean_states_per_eV_per_atom_in_ranges_from_the_fermi_level": {"−1.5 to 0 eV": 0.24, "−0.3 to 0 eV": 0.22, "0 to 0.3 eV": 0.23, "0 to 1.5 eV": 0.41}, "shares_at_the_fermi_level_percent": {"Al 3p": 44, "Y 4d": 18, "Cu 3d": 8, "the rest": 30}, "states_at_the_fermi_level_per_eV_per_atom_of_its_element": {"Y 4d": 0.58, "Cu 3d": 0.067, "Al 3p": 0.18}}, "ground_state": {"method": "r²SCAN", "program": "our DFT code", "energy_above_hull_meV_per_atom": 0, "magnetic_order": "none"}, "notes_on_the_results": {"notes": ["Within 1.5 eV of the Fermi level the density of states, per eV and atom and averaged over about 0.1 eV, is highest (0.51) at +1.05 eV. Within 1.5 eV of the Fermi level it is lowest (0.20) at −0.25 eV."]}, "run_times": {"this_property": ["Our DFT code, r²SCAN single point with density of states (13 atoms, 8×8×8 k-mesh, 15×15×15 k-mesh for the density of states): 26 s on 16 vCPUs (AMD EPYC)."]}}